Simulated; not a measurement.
{"formula": "Ba8Si", "space_group": "I4/mmm", "property": "plasma frequency and Fermi velocity", "method": {"name": "r²SCAN", "program": "The DFT code and BoltzTraP2 26.3.1", "known_error": "In our tests on 28 metals, its plasma frequencies missed the measured ones by 13% in the median and were mostly too high, most of all in the magnets Fe and FeSn, at 1.7 and 2.6 times the measured."}, "notes": ["BoltzTraP2 interpolated the bands from 1258 irreducible k-points. The sums over the Fermi surface are at 300 K, without spin–orbit coupling. The plasma frequency is Drude's, unscreened. All electrons are taken to have one mean free path λ, which isn't calculated. Correlations that make electrons heavier are left out.", "These are the figures of the magnetic order that is given, and can change much with that order."], "caution": "The crystal's structure or ground state is in some doubt; see the notes after the results.", "structure": {"cell": {"a": 14.813, "c": 4.681}, "sites": [["Ba", "8h", 0.3733, 0.3733, 0], ["Ba", "8i", 0.336, 0, 0], ["Si", "2a", 0, 0, 0]], "relaxed_in": "r²SCAN", "starting_structure": "a calculated one from the Alexandria database"}, "values": {"plasma_frequency_eV": 1.69, "rms_fermi_velocity_1e5_m_per_s": 2.45, "resistivity_times_mean_free_path_1e-16_ohm_m2": 44.5, "lowest_plasma_frequency_eV": 1.6, "highest_plasma_frequency_eV": 1.86, "resistivity_times_mean_free_path_along_best_axis_1e-16_ohm_m2": 37.8, "resistivity_times_mean_free_path_along_worst_axis_1e-16_ohm_m2": 48.7}, "ground_state": {"method": "r²SCAN", "program": "dft", "energy_above_hull_meV_per_atom": 112, "magnetic_order": "antiferromagnetic"}, "notes_on_the_results": {"notes": ["The plasma frequency is 1.60 eV in the ab plane and 1.86 along c, with a root mean square of 1.69. On their own k-mesh, these sums have 1.04 states per eV and atom at the Fermi level.", "The resistivity times λ is 48.7 × 10⁻¹⁶ Ω m² in the ab plane and 37.8 along c, with a harmonic mean of 44.5.", "The remaining notes are on the crystal's structure and ground state.", "Only some starts reach its moments, and DFT often gives such a metal moments that the real one lacks, so this one's may not be real."]}, "run_times": {"this_property": ["r²SCAN single point with band energies, 7 runs (9 atoms, 192 k-points, spin-polarised): from 26 s (bands at 121 k-points) to 5.4 min (bands at 1,258 k-points) on 16 vCPUs, summing to 13 min.", "BoltzTraP2, band interpolation and Boltzmann transport, 4 runs (9 atoms): from 2 s (12 bands, 37 irreducible k-points) to 9 s (16 bands, 1,258 irreducible k-points) on 4 vCPUs (AMD EPYC), summing to 19 s.", "Together these used 3.5 vCPU-hours."]}}